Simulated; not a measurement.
{"series": "added HBr, on bare 4H-SiC(11-20)", "what_changes": "the coverage", "about": "These values are gathered from the members' own records, and the series may have further members that aren't given here. A pair of members is compared in the methods that have both. The methods disagree on it if two put it in opposite orders, each by more than any stated margin, and it's otherwise too close to tell if one is within that margin. Signs are counted likewise. A percentage is null where the mean size is within the margin. Agreement between methods doesn't show that they're right.", "quantities": [{"quantity": "the mean energy of HBr(g) → HBr(surface, split or whole), in eV", "methods_and_checks": ["r²SCAN+rVV10, on the lowest structures that a search on learned potentials and DFT's relaxations found. A mean or a change counts from the starting surface. RPBE, rev-vdW-DF2 and HSE06 are single points on the r²SCAN+rVV10 structures and lattice, and of those only rev-vdW-DF2 has dispersion. The cell keeps the untreated lattice, so a modified layer can be strained. Energies have no zero-point, thermal or spin–orbit terms, and none is a barrier. Against measurements, r²SCAN+rVV10 overbound atoms on metals by a mean 12% of their bonds (28% for halogens), where RPBE erred by 5%, and its shifts of levels were off by 38%. Both missed our marks. No binding energy was checked on a semiconductor."], "members": [{"member": "0.9 per nm², or 1/2 for each (1×1) cell of the unreconstructed face", "note": "The added atoms lie on the surface, and break none of its back bonds. Still whole: 0 of the 1 HBr.", "r²SCAN+rVV10": -3.42, "RPBE": -2.71, "rev-vdW-DF2": -3.23, "HSE06": -3.17}, {"member": "3.7 per nm², or 2 for each (1×1) cell of the unreconstructed face", "note": "The added atoms lie on the surface, and break none of its back bonds. Still whole: 0 of the 4 HBr.", "r²SCAN+rVV10": -3.55, "RPBE": -2.81, "rev-vdW-DF2": -3.36, "HSE06": -3.29}, {"member": "7.5 per nm², or 4 for each (1×1) cell of the unreconstructed face", "note": "The added atoms lie on the surface, and break none of its back bonds. Still whole: 0 of the 8 HBr.", "r²SCAN+rVV10": -3.35, "RPBE": -2.47, "rev-vdW-DF2": -3.12, "HSE06": -3.04}, {"member": "11.2 per nm², or 6 for each (1×1) cell of the unreconstructed face", "note": "Back bonds broken in the cell: 4. Added atoms that lie beneath a neighbour: 0. Atoms other than H, N, O, S and halogens that lie over 1.2 Å from the starting places that they best match: 1 C (up to 3.4 Å; 1 lifted by over 1.5 Å, and at most 2.7) and 2 Si (up to 4.7 Å; 2 lifted by over 1.5 Å, and at most 4.7). Still whole: 0 of the 12 HBr.", "r²SCAN+rVV10": -2.34, "RPBE": -1.62, "rev-vdW-DF2": -2.17, "HSE06": -2.06}, {"member": "14.9 per nm², or 8 for each (1×1) cell of the unreconstructed face", "note": "Back bonds broken in the cell: 14. Added atoms that lie beneath a neighbour: 0. Atoms other than H, N, O, S and halogens that lie over 1.2 Å from the starting places that they best match: 2 C (up to 4.9 Å; 2 lifted by over 1.5 Å, and at most 3.7) and 4 Si (up to 5.9 Å; 4 lifted by over 1.5 Å, and at most 5.4). Still whole: 0 of the 16 HBr. New bonds among the surface's own atoms: 6 C–Si.", "r²SCAN+rVV10": -1.9, "RPBE": -1.21, "rev-vdW-DF2": -1.75, "HSE06": -1.61}], "agreement": {"margin": 0.03, "all methods": {"on_each_member's_sign": {"agree": 5, "disagree": 0}, "on_each_pair's_order": {"agree": 10, "disagree": 0}}, "RPBE against r²SCAN+rVV10": {"on_each_member's_sign": {"agree": 5, "disagree": 0}, "on_each_pair's_order": {"agree": 10, "disagree": 0}, "mean_difference": 0.748, "mean_absolute_difference_as_percent_of_the_mean_size": 25.7, "mean_absolute_difference_in_changes_between_members_as_percent_of_their_mean_size": 9.4}, "rev-vdW-DF2 against r²SCAN+rVV10": {"on_each_member's_sign": {"agree": 5, "disagree": 0}, "on_each_pair's_order": {"agree": 10, "disagree": 0}, "mean_difference": 0.186, "mean_absolute_difference_as_percent_of_the_mean_size": 6.4, "mean_absolute_difference_in_changes_between_members_as_percent_of_their_mean_size": 4.1}, "HSE06 against r²SCAN+rVV10": {"on_each_member's_sign": {"agree": 5, "disagree": 0}, "on_each_pair's_order": {"agree": 10, "disagree": 0}, "mean_difference": 0.278, "mean_absolute_difference_as_percent_of_the_mean_size": 9.5, "mean_absolute_difference_in_changes_between_members_as_percent_of_their_mean_size": 3.4}}}, {"quantity": "the rise of the vacuum level over the slab's inside, in eV", "methods_and_checks": [{"for": ["0.9 per nm², or 1/2 for each (1×1) cell of the unreconstructed face", "3.7 per nm², or 2 for each (1×1) cell of the unreconstructed face", "7.5 per nm², or 4 for each (1×1) cell of the unreconstructed face"], "about": "r²SCAN+rVV10, on the lowest structures that a search on learned potentials and DFT's relaxations found. A mean or a change counts from the starting surface. RPBE, rev-vdW-DF2 and HSE06 are single points on the r²SCAN+rVV10 structures and lattice, and of those only rev-vdW-DF2 has dispersion. The cell keeps the untreated lattice, so a modified layer can be strained. Energies have no zero-point, thermal or spin–orbit terms, and none is a barrier. Against measurements, r²SCAN+rVV10 overbound atoms on metals by a mean 12% of their bonds (28% for halogens), where RPBE erred by 5%, and its shifts of levels were off by 38%. Both missed our marks. No binding energy was checked on a semiconductor."}, {"for": ["11.2 per nm², or 6 for each (1×1) cell of the unreconstructed face", "14.9 per nm², or 8 for each (1×1) cell of the unreconstructed face"], "about": "r²SCAN+rVV10, on the lowest structures that a search on learned potentials and DFT's relaxations found. A mean or a change counts from the starting surface. RPBE, rev-vdW-DF2 and HSE06 are single points on the r²SCAN+rVV10 structures and lattice, and of those only rev-vdW-DF2 has dispersion. The cell keeps the untreated lattice, so a modified layer can be strained. Energies have no zero-point, thermal or spin–orbit terms, and none is a barrier. Against measurements, r²SCAN+rVV10 overbound atoms on metals by a mean 12% of their bonds (28% for halogens), where RPBE erred by 5%, and its shifts of levels were off by 38%. Both missed our marks. No binding energy was checked on a semiconductor. A rebuilt layer's shift of levels depends on the structure that its search ended in, which all the methods share. In 76 such layers a second search moved it by a mean 22% (0.24 eV) in r²SCAN+rVV10, and by up to 2 eV, with a change of sign. It moved 78 plain overlayers' shifts by a mean 4%, and seven of those by 0.05 to 0.5 eV."}], "members": [{"member": "0.9 per nm², or 1/2 for each (1×1) cell of the unreconstructed face", "r²SCAN+rVV10": 0.1, "RPBE": 0.1, "rev-vdW-DF2": 0.08, "HSE06": 0.12}, {"member": "3.7 per nm², or 2 for each (1×1) cell of the unreconstructed face", "r²SCAN+rVV10": 0.29, "RPBE": 0.3, "rev-vdW-DF2": 0.22, "HSE06": 0.34}, {"member": "7.5 per nm², or 4 for each (1×1) cell of the unreconstructed face", "r²SCAN+rVV10": 0.35, "RPBE": 0.32, "rev-vdW-DF2": 0.25, "HSE06": 0.43}, {"member": "11.2 per nm², or 6 for each (1×1) cell of the unreconstructed face", "r²SCAN+rVV10": 0.79, "RPBE": 0.76, "rev-vdW-DF2": 0.67, "HSE06": 0.89}, {"member": "14.9 per nm², or 8 for each (1×1) cell of the unreconstructed face", "r²SCAN+rVV10": 0.61, "RPBE": 0.6, "rev-vdW-DF2": 0.49, "HSE06": 0.71}], "agreement": {"margin": 0.03, "all methods": {"on_each_member's_sign": {"agree": 5, "disagree": 0}, "on_each_pair's_order": {"agree": 9, "disagree": 0, "too_close_to_tell": 1}}, "RPBE against r²SCAN+rVV10": {"on_each_member's_sign": {"agree": 5, "disagree": 0}, "on_each_pair's_order": {"agree": 9, "disagree": 0, "too_close_to_tell": 1}, "mean_difference": -0.012, "mean_absolute_difference_as_percent_of_the_mean_size": 3.7, "mean_absolute_difference_in_changes_between_members_as_percent_of_their_mean_size": 6.5}, "rev-vdW-DF2 against r²SCAN+rVV10": {"on_each_member's_sign": {"agree": 5, "disagree": 0}, "on_each_pair's_order": {"agree": 9, "disagree": 0, "too_close_to_tell": 1}, "mean_difference": -0.086, "mean_absolute_difference_as_percent_of_the_mean_size": 20.1, "mean_absolute_difference_in_changes_between_members_as_percent_of_their_mean_size": 14.7}, "HSE06 against r²SCAN+rVV10": {"on_each_member's_sign": {"agree": 5, "disagree": 0}, "on_each_pair's_order": {"agree": 10, "disagree": 0}, "mean_difference": 0.07, "mean_absolute_difference_as_percent_of_the_mean_size": 16.4, "mean_absolute_difference_in_changes_between_members_as_percent_of_their_mean_size": 12.4}}}, {"quantity": "the energy to take off SiBr(g), in eV", "methods_and_checks": ["r²SCAN+rVV10. Each value is one local removal from the lowest structure that a search found, with ligands from within 5 Å. What stays behind was only relaxed, so a value is an upper bound, and can jump by several eV between members with the atom that was within reach and how well its hole heals. All the methods share those structures, so their agreement doesn't make such a jump a trend in etching. None has been checked against a measurement. RPBE, rev-vdW-DF2 and HSE06 are single points on the r²SCAN+rVV10 structures and lattice, and of those only rev-vdW-DF2 has dispersion. The cell keeps the untreated lattice, so a modified layer can be strained. Energies have no zero-point, thermal or spin–orbit terms, and none is a barrier."], "members": [{"member": "0.9 per nm², or 1/2 for each (1×1) cell of the unreconstructed face", "note": "Bonds cut: 3 C–Si and 1 Si–Br. It had none of its 1 ligand, and took 1 from other atoms.", "r²SCAN+rVV10": 6.83, "RPBE": 5.09, "rev-vdW-DF2": 5.99, "HSE06": 6.49}, {"member": "3.7 per nm², or 2 for each (1×1) cell of the unreconstructed face", "note": "Bonds cut: 3 C–Si. It had 1 of its 1 ligand already.", "r²SCAN+rVV10": 7.87, "RPBE": 6.01, "rev-vdW-DF2": 7.07, "HSE06": 7.44}, {"member": "7.5 per nm², or 4 for each (1×1) cell of the unreconstructed face", "note": "Bonds cut: 3 C–Si. It had 1 of its 1 ligand already.", "r²SCAN+rVV10": 8.28, "RPBE": 6.23, "rev-vdW-DF2": 7.67, "HSE06": 7.74}], "agreement": {"margin": 0.03, "all methods": {"on_each_member's_sign": {"agree": 3, "disagree": 0}, "on_each_pair's_order": {"agree": 3, "disagree": 0}}, "RPBE against r²SCAN+rVV10": {"on_each_member's_sign": {"agree": 3, "disagree": 0}, "on_each_pair's_order": {"agree": 3, "disagree": 0}, "mean_difference": -1.88, "mean_absolute_difference_as_percent_of_the_mean_size": 24.6, "mean_absolute_difference_in_changes_between_members_as_percent_of_their_mean_size": 21.4}, "rev-vdW-DF2 against r²SCAN+rVV10": {"on_each_member's_sign": {"agree": 3, "disagree": 0}, "on_each_pair's_order": {"agree": 3, "disagree": 0}, "mean_difference": -0.75, "mean_absolute_difference_as_percent_of_the_mean_size": 9.8, "mean_absolute_difference_in_changes_between_members_as_percent_of_their_mean_size": 15.9}, "HSE06 against r²SCAN+rVV10": {"on_each_member's_sign": {"agree": 3, "disagree": 0}, "on_each_pair's_order": {"agree": 3, "disagree": 0}, "mean_difference": -0.437, "mean_absolute_difference_as_percent_of_the_mean_size": 5.7, "mean_absolute_difference_in_changes_between_members_as_percent_of_their_mean_size": 13.8}}}, {"quantity": "the energy to take off SiBr₄(g), in eV", "methods_and_checks": ["r²SCAN+rVV10. Each value is one local removal from the lowest structure that a search found, with ligands from within 5 Å. What stays behind was only relaxed, so a value is an upper bound, and can jump by several eV between members with the atom that was within reach and how well its hole heals. All the methods share those structures, so their agreement doesn't make such a jump a trend in etching. None has been checked against a measurement. RPBE, rev-vdW-DF2 and HSE06 are single points on the r²SCAN+rVV10 structures and lattice, and of those only rev-vdW-DF2 has dispersion. The cell keeps the untreated lattice, so a modified layer can be strained. Energies have no zero-point, thermal or spin–orbit terms, and none is a barrier."], "members": [{"member": "7.5 per nm², or 4 for each (1×1) cell of the unreconstructed face", "note": "Bonds cut: 3 C–Si and 3 Si–Br. It had 1 of its 4 ligands, and took 3 from other atoms.", "r²SCAN+rVV10": 8.74, "RPBE": 5.53, "rev-vdW-DF2": 8.23, "HSE06": 7.75}, {"member": "11.2 per nm², or 6 for each (1×1) cell of the unreconstructed face", "note": "Bonds cut: 1 C–Si and 1 Si–Br. It had 3 of its 4 ligands, and took 1 from other atoms.", "r²SCAN+rVV10": 1.86, "RPBE": 0.39, "rev-vdW-DF2": 1.67, "HSE06": 1.16}, {"member": "14.9 per nm², or 8 for each (1×1) cell of the unreconstructed face", "note": "Bonds cut: 1 C–Si and 1 Si–Br. It had 3 of its 4 ligands, and took 1 from other atoms.", "r²SCAN+rVV10": 1.74, "RPBE": -0.34, "rev-vdW-DF2": 1.52, "HSE06": 0.79}], "agreement": {"margin": 0.03, "all methods": {"on_each_member's_sign": {"agree": 2, "disagree": 1}, "on_each_pair's_order": {"agree": 3, "disagree": 0}}, "RPBE against r²SCAN+rVV10": {"on_each_member's_sign": {"agree": 2, "disagree": 1}, "on_each_pair's_order": {"agree": 3, "disagree": 0}, "mean_difference": -2.25, "mean_absolute_difference_as_percent_of_the_mean_size": 54.8, "mean_absolute_difference_in_changes_between_members_as_percent_of_their_mean_size": 24.9}, "rev-vdW-DF2 against r²SCAN+rVV10": {"on_each_member's_sign": {"agree": 3, "disagree": 0}, "on_each_pair's_order": {"agree": 3, "disagree": 0}, "mean_difference": -0.307, "mean_absolute_difference_as_percent_of_the_mean_size": 7.5, "mean_absolute_difference_in_changes_between_members_as_percent_of_their_mean_size": 4.6}, "HSE06 against r²SCAN+rVV10": {"on_each_member's_sign": {"agree": 3, "disagree": 0}, "on_each_pair's_order": {"agree": 3, "disagree": 0}, "mean_difference": -0.88, "mean_absolute_difference_as_percent_of_the_mean_size": 21.4, "mean_absolute_difference_in_changes_between_members_as_percent_of_their_mean_size": 4.1}}}, {"quantity": "the energy to take off CBr₄(g), in eV", "methods_and_checks": ["r²SCAN+rVV10. Each value is one local removal from the lowest structure that a search found, with ligands from within 5 Å. What stays behind was only relaxed, so a value is an upper bound, and can jump by several eV between members with the atom that was within reach and how well its hole heals. All the methods share those structures, so their agreement doesn't make such a jump a trend in etching. None has been checked against a measurement. RPBE, rev-vdW-DF2 and HSE06 are single points on the r²SCAN+rVV10 structures and lattice, and of those only rev-vdW-DF2 has dispersion. The cell keeps the untreated lattice, so a modified layer can be strained. Energies have no zero-point, thermal or spin–orbit terms, and none is a barrier."], "members": [{"member": "7.5 per nm², or 4 for each (1×1) cell of the unreconstructed face", "note": "Bonds cut: 3 C–Si, 1 C–H and 4 Si–Br. It had none of its 4 ligands, and took 4 from other atoms.", "r²SCAN+rVV10": 11.23, "RPBE": 7.8, "rev-vdW-DF2": 10.21, "HSE06": 10.05}, {"member": "11.2 per nm², or 6 for each (1×1) cell of the unreconstructed face", "note": "Bonds cut: 2 C–Si, 2 C–H and 4 Si–Br. It had none of its 4 ligands, and took 4 from other atoms.", "r²SCAN+rVV10": 7.54, "RPBE": 4.8, "rev-vdW-DF2": 6.65, "HSE06": 6.45}], "agreement": {"margin": 0.03, "all methods": {"on_each_member's_sign": {"agree": 2, "disagree": 0}, "on_each_pair's_order": {"agree": 1, "disagree": 0}}, "RPBE against r²SCAN+rVV10": {"on_each_member's_sign": {"agree": 2, "disagree": 0}, "on_each_pair's_order": {"agree": 1, "disagree": 0}, "mean_difference": -3.09, "mean_absolute_difference_as_percent_of_the_mean_size": 32.9, "mean_absolute_difference_in_changes_between_members_as_percent_of_their_mean_size": 18.7}, "rev-vdW-DF2 against r²SCAN+rVV10": {"on_each_member's_sign": {"agree": 2, "disagree": 0}, "on_each_pair's_order": {"agree": 1, "disagree": 0}, "mean_difference": -0.955, "mean_absolute_difference_as_percent_of_the_mean_size": 10.2, "mean_absolute_difference_in_changes_between_members_as_percent_of_their_mean_size": 3.5}, "HSE06 against r²SCAN+rVV10": {"on_each_member's_sign": {"agree": 2, "disagree": 0}, "on_each_pair's_order": {"agree": 1, "disagree": 0}, "mean_difference": -1.13, "mean_absolute_difference_as_percent_of_the_mean_size": 12.1, "mean_absolute_difference_in_changes_between_members_as_percent_of_their_mean_size": 2.4}}}, {"quantity": "the energy to take off SiBr₃(g), in eV", "methods_and_checks": ["r²SCAN+rVV10. Each value is one local removal from the lowest structure that a search found, with ligands from within 5 Å. What stays behind was only relaxed, so a value is an upper bound, and can jump by several eV between members with the atom that was within reach and how well its hole heals. All the methods share those structures, so their agreement doesn't make such a jump a trend in etching. None has been checked against a measurement. RPBE, rev-vdW-DF2 and HSE06 are single points on the r²SCAN+rVV10 structures and lattice, and of those only rev-vdW-DF2 has dispersion. The cell keeps the untreated lattice, so a modified layer can be strained. Energies have no zero-point, thermal or spin–orbit terms, and none is a barrier."], "members": [{"member": "11.2 per nm², or 6 for each (1×1) cell of the unreconstructed face", "note": "Bonds cut: 1 C–Si and 2 Si–Br. It had 3 of its 3 ligands, but by the net change it left 1 of those behind, and took 1 from other atoms.", "r²SCAN+rVV10": 1.61, "RPBE": -0.2, "rev-vdW-DF2": 1.65, "HSE06": 0.85}, {"member": "14.9 per nm², or 8 for each (1×1) cell of the unreconstructed face", "note": "Bonds cut: 1 C–Si. It had 3 of its 3 ligands already.", "r²SCAN+rVV10": 3.5, "RPBE": 2.1, "rev-vdW-DF2": 3.48, "HSE06": 2.9}], "agreement": {"margin": 0.03, "all methods": {"on_each_member's_sign": {"agree": 1, "disagree": 1}, "on_each_pair's_order": {"agree": 1, "disagree": 0}}, "RPBE against r²SCAN+rVV10": {"on_each_member's_sign": {"agree": 1, "disagree": 1}, "on_each_pair's_order": {"agree": 1, "disagree": 0}, "mean_difference": -1.6, "mean_absolute_difference_as_percent_of_the_mean_size": 62.8, "mean_absolute_difference_in_changes_between_members_as_percent_of_their_mean_size": 21.7}, "rev-vdW-DF2 against r²SCAN+rVV10": {"on_each_member's_sign": {"agree": 2, "disagree": 0}, "on_each_pair's_order": {"agree": 1, "disagree": 0}, "mean_difference": 0.01, "mean_absolute_difference_as_percent_of_the_mean_size": 1.2, "mean_absolute_difference_in_changes_between_members_as_percent_of_their_mean_size": 3.2}, "HSE06 against r²SCAN+rVV10": {"on_each_member's_sign": {"agree": 2, "disagree": 0}, "on_each_pair's_order": {"agree": 1, "disagree": 0}, "mean_difference": -0.68, "mean_absolute_difference_as_percent_of_the_mean_size": 26.6, "mean_absolute_difference_in_changes_between_members_as_percent_of_their_mean_size": 8.5}}}]}